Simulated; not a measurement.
{"formula": "MgCdO2", "space_group": "Cm", "property": "point defect", "of": {"defect": "Cd vacancy", "site": ["Cd", "2a", 0.5074, 0, 0.5137]}, "method": {"name": "r²SCAN supercell at one k-point, searched from several starting structures in PBEsol, corrected for its size, and set against HSE06's band edges", "program": "VASP 6.6.1, with our DFT code for the band edges and the permittivity, and pydefect 0.10.1 for the correction", "known_error": "This sort of defect wasn't checked systematically, but donors' levels deeper than 0.1 eV were 0.4 eV from measured ones on average, and anion vacancies' 0.6 eV, and localised holes were up to 0.8 eV too deep; formation energies were 0.5 eV off for Schottky and Frenkel pairs, nearly all in halides, and a like calculation of neutral oxygen vacancies was 0.8 eV off."}, "notes": ["At a charge of 0 or above, the vacancy's holes can bond the anions around it in many ways. So further starting structures brought those anions together, or moved one towards the empty site. The most promising new structures, if any, were also relaxed in r²SCAN, and count where it finds them clearly lower. A still lower one isn't ruled out.", "The remaining notes are on the crystal's structure and ground state.", "The gap of an oxide of Zn, Cd, In or tetravalent Sn in r²SCAN is often half the real one."], "caution": "Some of these results are doubtful; see the notes after them.", "values": {"host_band_gap_eV": 2.42, "stable_charges": null, "transition_levels": [{"charges": "0/-1", "above_valence_band_eV": null, "below_conduction_band_eV": null}, {"charges": "-1/-2", "above_valence_band_eV": 2.01, "below_conduction_band_eV": 0.42, "kind": "hole localised at the defect"}], "formation_energy_with_fermi_level_at_valence_band_top_eV": {"+2": 3.43, "0": null, "-1": 5.16, "-2": 7.17}, "formation_energy_with_fermi_level_in_mid_gap_eV": 3.95, "growth_for_these_energies": {"favours_the_defect": "most", "chemical_potentials_from_elements_at_0_K_eV": {"Cd": -1.41}, "in_equilibrium_with": ["the phases into which the crystal would decompose, in its place", "O₂ gas at 1000 K and 1 bar", "solid CdO from the Materials Project"]}, "opposite_growth": {"chemical_potentials_from_elements_at_0_K_eV": {"Cd": 0.0}, "in_equilibrium_with": ["the phases into which the crystal would decompose, in its place", "elemental Cd"], "adds_to_formation_energy_eV": 1.41}, "unpaired_electrons": {"-1": 1, "-2": 0}, "capture_of_a_carrier": {"charge_before": -1, "captures": "electron", "zero_phonon_line_eV": 0.41, "relaxation_energy_eV": 0.66, "mean_phonon_energy_meV": 53, "huang_rhys_factor": 12.5, "classical_barrier_to_nonradiative_capture_eV": 0.02, "emission_peak_if_radiative_eV": null, "emission_width_at_300_K_eV": null}}, "structure": {"cell": {"a": 11.229, "b": 3.363, "c": 5.952, "beta": 99.67}, "sites": [["Mg", "2a", 0, 0, 0], ["Mg", "2a", 0.2581, 0, 0.7583], ["Cd", "2a", 0.5074, 0, 0.5137], ["Cd", "2a", 0.7488, 0, 0.2342], ["O", "2a", 0.0811, 0, 0.7308], ["O", "2a", 0.3088, 0, 0.4593], ["O", "2a", 0.549, 0, 0.1668], ["O", "2a", 0.8222, 0, 0.9148]], "relaxed_in": "r²SCAN", "starting_structure": "a calculated one from the Alexandria database"}, "ground_state": {"method": "r²SCAN", "program": "our DFT code", "energy_above_hull_meV_per_atom": 121, "magnetic_order": "none"}, "notes_on_the_results": {"notes": ["Charges from +4 to −2 were calculated, in a supercell of 72 atoms whose images lie 10.1 Å apart. There, at one mean-value k-point, away from Γ, VASP relaxed 37 defect structures with PBEsol, and then, with r²SCAN, the best at each charge that the defect held. A relaxation stops, often at its first step in the second functional, once it is predicted to gain under 4 meV more in the first or 8 meV in the second, and that gain is counted. One that runs out of steps may have up to 50 meV left. The size correction (after Kumagai and Oba) uses a static permittivity of 7.3 to 8.1 by axis. Of two sites it is on the one that is lowest at a charge of −2, by 0.03 eV in PBEsol. Its other charges were started only there, and on another site its levels may differ.", "Aligned by the mean electrostatic potential, HSE06's valence-band top lies 0.72 eV below r²SCAN's, and its conduction-band bottom 0.25 eV above r²SCAN's, whose gap is 1.45 eV with the supercell's settings. Unless it is said below, a deep level stays put while those edges move, so its depth changes by that edge's shift.", "The level (0/−1) isn't given: a further hole may well be held like the one before it, but this method can't show how deeply. At the level (−1/−2) the hole is localised on a single O (one with 1 Cd and 2 Mg neighbours). Its energy is taken from the orbital that it empties, in the distorted cell with that orbital filled, since r²SCAN would spread it out, and moves with the valence-band top from r²SCAN to HSE06.", "At a charge of −2, its 4 nearest O (at first 2.20 Å away) move about 0.25 Å outwards. At a charge of +2, one O atom nearby moves 2.8 Å, into the empty site, and then has 2 O at 1.52 Å. At a charge of −1 the defect has the localised hole. 78% of its orbital is on one O. The O's 2 bonds to Mg, of 1.89 Å, lengthen by 0.08 Å, and its bond to Cd, of 2.12 Å, lengthens by 0.10 Å.", "These energies put the crystal 121 meV per atom above its competing phases of other formulas, so it is taken as level with them, which narrows the chemical potentials' range or fixes them.", "At a charge of −1 the defect can capture an electron from the conduction-band bottom, which frees 0.41 eV. The atoms then move, by 2.9 amu^½ Å in mass-weighted distance, and give 0.66 eV to phonons, which is more than that, so it gives off no light. Of that relaxation, 0.26 eV is the correction for the cell's size, mostly for the ions' polarisation beyond it. The motion and its forces are only those within the cell. By the forces that set off that motion, the phonons' mean energy is 53 meV, and so the Huang–Rhys factor is 12. The two states' parabolas cross 0.02 eV up, which is the classical barrier to capture without light. Any error in HSE06's gap passes into these energies. Stiff modes rule the phonons' mean energy, so the Huang–Rhys factor is a lower bound. In our tests in GaN, this method's emission peaks were 0.15 to 0.9 eV too low.", "These further numbers aren't settled. States at a charge of +3, +1 and 0 aren't counted, since this method can't put a further, loosely held hole on the same footing as the trapped first one. If they are counted, then by r²SCAN's own states, at +4, +3, +2, +1, 0, −1 and −2, without the trapped one, (+3/+2) lies 0.10 eV above the valence-band top, (+2/+1) lies 0.17 eV above the valence-band top, (+1/0) lies 0.65 eV above the valence-band top and (0/−1) lies 1.18 eV above the valence-band top.", "The charge +1 came out stable among r²SCAN's own states, so the level that skips it may be false. By this method a hole also traps itself in the perfect crystal, by perhaps 0.16 eV, so no more than the rest of its depth binds it to the defect. Whether a charge more positive than 0 is stable isn't known, since that turns on an energy that this method can't give.", "These numbers aren't settled, and are only for information. The charges that came out stable are +2, −1 and −2. With the Fermi level at the valence-band top, the formation energy came out at 4.30 eV at a charge of +4 and 4.93 eV or less at 0. A bound isn't a run's energy, but that of the next charge with a weakly bound carrier added. Counted from the valence-band top, the runs put the level (+2/−1) at 0.57 eV.", "O₂ is taken as no richer than at 1000 K and 1 bar, and all else is at 0 K. No growth is in equilibrium with so unstable a crystal. Its own atoms' chemical potentials are on average 0.12 eV higher than those that are used, and one element's may be many times that, which would shift the formation energies, but not the levels.", "Only the nearest neighbours are listed, so longer bonds may be left out. HSE06 often makes so wide a gap too narrow, by a few tenths of an eV or, in the widest, by over 2 eV, so levels may lie further from one edge or both than is given, and one just inside the true gap may be missed. The edges' error also passes into the formation energies of charged states, and of those with a shallow or localised carrier.", "The remaining notes are on the crystal's structure and ground state.", "Another structure of this formula, one from OQMD in space group R-3m, lies 62 meV per atom below the crystal."]}, "run_times": {"this_property": ["Our DFT code, r²SCAN single point (8 atoms, 80 k-points): 5 s on 4 vCPUs (AMD EPYC).", "Our DFT code, HSE06 single point (8 atoms, 128 k-points): 41 s on 16 vCPUs (AMD EPYC).", "Our DFT code, r²SCAN single point with band energies (8 atoms, 225 k-points, bands at 4 k-points): 7 s on 4 vCPUs (AMD EPYC).", "Our DFT code, r²SCAN DFPT Γ-point phonons, permittivity and Born charges with their ground state (8 atoms, 216 k-points, further k-points of its own for the field's response): 83 s on 16 vCPUs (AMD EPYC).", "pydefect, finite-size charge corrections, 46 runs: 2 to 4 s each on 4 vCPUs, summing to 2.0 min.", "Its runs, timed or not, include those on the perfect crystal, and any on an element, but not those behind its hull of competing phases."]}}